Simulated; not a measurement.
{"material": "Au on 3C-SiC(001)", "family": "contacts to silicon carbide", "design": {"semiconductor": "3C-SiC", "face": "(001)", "contact": "Au"}, "name": "Au on 3C-SiC(001)", "semiconductor": "3C-SiC", "semiconductor_face": "(001)", "contact": "Au", "contact_structure": "fcc", "contact_space_group": "Fm-3m", "spin": "none, so any magnetic order is left out", "terminating_element": null, "segregated_element": null, "method": "Periodic cells of alternating semiconductor and contact, each with two interfaces and its own orientation of the contact, which takes the strain. The learned potential PET-MAD chose each cell's endings and arrangement. Our DFT code then relaxed all but the semiconductor's middle in r²SCAN (PAW, 480 eV). A barrier joins r²SCAN's Fermi level to the bulk's HSE06 band edges through the electrostatic potential in that middle, with spin–orbit coupling in the valence edge. It and the interface energy are means of the cell's two interfaces. The interface energy is against the bulk semiconductor and the strained contact, whose strain energy is the learned potential's, at the chemical potentials given, which are in the middle of any range that is left free, and against the pure element for any added atoms. That with no reservoir has each cell at the potentials that favour it least, of those that the two crystals allow. A relaxation has settled once its forces are under 0.12 eV/Å and the next step promises under 0.03 eV, or once they are under 0.35 eV/Å and two steps have gained under 0.03 eV.", "check_against_measurements": {"summary": "This method failed its comparison with measurements on such contacts. Against 8 published barriers of cleanly laid or reacted contacts on bare 6H-SiC, it was 0.39 eV off (root mean square), and 0.18 eV too high on average. Seven more, on oxygen-covered 3C-SiC, were 0.71 eV too low. Over all 15, the difference between two contacts was 0.51 eV off, which is worse than the 0.41 eV of predicting none, and had the right sign in only 12 of 23 pairs that differ by 0.2 eV or more. Most compounds, and interface energies, are unchecked. The calculated gaps are 0.11 to 0.14 eV under the measured ones in Hara's thesis (Kyoto University). So these values are this method's, and aren't known to be a real contact's.", "properties": {}}, "notes": ["every interface is clean and at 0 K; the search lets the outer 3 to 4 Å of each crystal mix, which for a reactive metal can take up most or all of the contact, as that may be only 11 Å thick", "the search is short and can miss the lowest arrangement, and the barriers have no image lowering or band bending", "the k-mesh is shifted to leave out the zone's centre, so states at a band's very edge aren't sampled; a negative barrier means that the Fermi level lies in the band, and its size is rough", "VASP supplied the band edges' small steps from the k-mesh to the true extrema, and the spin–orbit shift"], "electron_barrier_eV": 0.19, "hole_barrier_eV": 2.03, "hse06_band_gap_eV": 2.22, "interface_energy_J_per_m2": 0.75, "interface_energy_with_no_reservoir_J_per_m2": 1.05, "values_are": "means over the cells", "cells_without_a_result": 0, "barrier_standard_error_eV": 0.16, "barrier_standard_error_is": "from the 0.27 eV by which such a contact's cells usually scatter", "chemical_potentials_against_the_elements_eV": {"Si": -0.36, "C": -0.36, "Au": 0.0}, "cells": [{"contact_face": "(100)", "contact_strains_percent": [5.6, 5.6], "area_angstrom2": 37.9, "formula": "C36Au28Si40", "electron_barrier_eV": 0.15, "hole_barrier_eV": 2.07, "interface_energy_J_per_m2": 0.51, "k_mesh": [4, 4, 1], "largest_force_eV_per_angstrom": 0.087, "relaxation_settled": true, "thickest_mixed_layer_angstrom": 0.0, "contact_atoms": 28, "contact_atoms_over_3.6_angstrom_from_the_semiconductors": 20, "structure_from_the_learned_potential": {"lattice_angstrom": [[6.157, 0.0, 0.0], [0.0, 6.157, 0.0], [0.003, -3.088, 34.791]], "species": ["Au", "Au", "Au", "Au", "Au", "Au", "Au", "Au", "Si", "Si", "Si", "Si", "C", "C", "C", "C", "Si", "Si", "Si", "Si", "C", "C", "C", "C", "Si", "Si", "Si", "Si", "C", "C", "C", "C", "Si", "Si", "Si", "Si", "C", "C", "C", "C", "Si", "Si", "Si", "Si", "C", "C", "C", "C", "Si", "Si", "Si", "Si", "C", "C", "C", "C", "Si", "Si", "Si", "Si", "C", "C", "C", "C", "Si", "Si", "Si", "Si", "C", "C", "C", "C", "Si", "Si", "Si", "Si", "C", "C", "C", "C", "Si", "Si", "Si", "Si", "Au", "Au", "Au", "Au", "Au", "Au", "Au", "Au", "Au", "Au", "Au", "Au", "Au", "Au", "Au", "Au", "Au", "Au", "Au", "Au"], "cartesian_positions_angstrom": [[4.622, 6.156, -14.142], [4.622, 3.078, -14.142], [1.543, 6.156, -14.142], [1.543, 3.078, -14.142], [0.002, 1.544, -12.185], [3.08, 1.544, -12.185], [0.002, 4.623, -12.185], [3.08, 4.623, -12.185], [1.539, 4.624, -10.355], [1.539, 1.546, -10.355], [4.618, 1.546, -10.354], [4.618, 4.624, -10.355], [4.617, 0.006, -9.267], [1.538, 3.085, -9.268], [4.617, 3.085, -9.266], [1.538, 0.006, -9.268], [-0.0, 0.005, -8.17], [6.157, 3.083, -8.169], [3.077, 0.005, -8.17], [3.077, 3.083, -8.169], [3.078, 4.622, -7.088], [3.079, 1.543, -7.087], [-0.001, 4.622, -7.089], [-0.001, 1.543, -7.087], [4.618, 4.62, -5.989], [4.618, 1.542, -5.987], [1.539, 1.542, -5.989], [1.539, 4.62, -5.989], [1.539, 0.002, -4.905], [1.539, 3.08, -4.904], [4.617, 0.001, -4.904], [4.617, 3.081, -4.904], [3.079, 3.079, -3.81], [3.079, 0.0, -3.81], [6.157, 3.079, -3.81], [6.157, 0.0, -3.81], [3.079, 4.618, -2.721], [3.079, 1.539, -2.721], [6.157, 4.618, -2.721], [6.157, 1.539, -2.721], [4.618, 1.539, -1.633], [4.618, 4.618, -1.633], [1.539, 1.539, -1.633], [1.539, 4.618, -1.633], [4.618, 3.079, -0.544], [4.618, 0.0, -0.544], [1.539, 3.079, -0.544], [1.539, 0.0, -0.544], [0.0, 0.0, 0.544], [0.0, 3.079, 0.544], [3.079, 0.0, 0.544], [3.079, 3.079, 0.544], [0.0, 1.539, 1.633], [0.0, 4.618, 1.633], [3.079, 1.539, 1.633], [3.079, 4.618, 1.633], [1.539, 4.618, 2.721], [1.539, 1.539, 2.721], [4.618, 4.618, 2.721], [4.618, 1.539, 2.721], [1.539, 0.0, 3.81], [1.539, 3.079, 3.81], [4.618, 0.0, 3.81], [4.618, 3.079, 3.81], [3.079, 3.076, 4.895], [3.079, -0.002, 4.896], [6.158, 3.076, 4.895], [6.157, -0.002, 4.896], [0.0, 1.537, 5.994], [3.079, 4.615, 5.994], [3.078, 1.537, 5.994], [6.156, 4.615, 5.994], [4.618, 1.534, 7.077], [4.618, 4.615, 7.077], [1.539, 4.613, 7.076], [1.54, 1.536, 7.078], [4.619, 3.075, 8.175], [1.54, 6.153, 8.175], [4.618, -0.004, 8.177], [1.54, 3.075, 8.177], [3.08, 3.074, 9.263], [3.079, 6.152, 9.264], [6.158, 3.074, 9.263], [0.002, -0.005, 9.264], [0.006, 1.533, 11.092], [0.007, 4.612, 11.092], [3.085, 1.533, 11.092], [3.085, 4.612, 11.092], [1.544, 3.072, 13.049], [4.622, 6.15, 13.049], [4.622, 3.072, 13.049], [1.544, 6.15, 13.049], [0.004, 1.532, 14.954], [0.004, 4.611, 14.954], [3.083, 1.532, 14.954], [3.083, 4.611, 14.954], [4.622, 6.149, 16.85], [4.622, 3.071, 16.85], [1.544, 6.149, 16.85], [1.544, 3.071, 16.85], [3.085, 4.609, 18.744], [3.085, 1.531, 18.744], [0.006, 4.609, 18.744], [0.006, 1.531, 18.744]]}, "structure_relaxed_in_r2scan": {"lattice_angstrom": [[6.157, 0.0, 0.0], [0.0, 6.157, 0.0], [0.004, -3.088, 34.815]], "species": ["Au", "Au", "Au", "Au", "Au", "Au", "Au", "Au", "Si", "Si", "Si", "Si", "C", "C", "C", "C", "Si", "Si", "Si", "Si", "C", "C", "C", "C", "Si", "Si", "Si", "Si", "C", "C", "C", "C", "Si", "Si", "Si", "Si", "C", "C", "C", "C", "Si", "Si", "Si", "Si", "C", "C", "C", "C", "Si", "Si", "Si", "Si", "C", "C", "C", "C", "Si", "Si", "Si", "Si", "C", "C", "C", "C", "Si", "Si", "Si", "Si", "C", "C", "C", "C", "Si", "Si", "Si", "Si", "C", "C", "C", "C", "Si", "Si", "Si", "Si", "Au", "Au", "Au", "Au", "Au", "Au", "Au", "Au", "Au", "Au", "Au", "Au", "Au", "Au", "Au", "Au", "Au", "Au", "Au", "Au"], "cartesian_positions_angstrom": [[4.618, 6.158, -14.133], [4.618, 3.08, -14.133], [1.54, 6.158, -14.133], [1.54, 3.08, -14.133], [0.0, 1.542, -12.183], [3.079, 1.542, -12.183], [0.0, 4.621, -12.183], [3.079, 4.621, -12.183], [1.54, 4.619, -10.354], [1.54, 1.54, -10.354], [4.618, 1.54, -10.354], [4.618, 4.619, -10.354], [4.618, 0.001, -9.269], [1.54, 3.08, -9.269], [4.618, 3.08, -9.269], [1.54, 0.001, -9.269], [0.0, 0.001, -8.18], [6.157, 3.08, -8.181], [3.079, 0.001, -8.18], [3.079, 3.079, -8.181], [3.079, 4.618, -7.085], [3.079, 1.54, -7.085], [0.0, 4.618, -7.085], [0.0, 1.54, -7.085], [4.618, 4.619, -5.993], [4.618, 1.54, -5.993], [1.539, 1.54, -5.993], [1.539, 4.619, -5.993], [1.539, 0.0, -4.9], [1.539, 3.079, -4.9], [4.618, 0.0, -4.9], [4.618, 3.079, -4.9], [3.079, 3.079, -3.81], [3.079, 0.0, -3.81], [6.157, 3.079, -3.81], [6.157, 0.0, -3.81], [3.079, 4.618, -2.721], [3.079, 1.539, -2.721], [6.157, 4.618, -2.721], [6.157, 1.539, -2.721], [4.618, 1.539, -1.633], [4.618, 4.618, -1.633], [1.539, 1.539, -1.633], [1.539, 4.618, -1.633], [4.618, 3.079, -0.544], [4.618, 0.0, -0.544], [1.539, 3.079, -0.544], [1.539, 0.0, -0.544], [0.0, 0.0, 0.544], [0.0, 3.079, 0.544], [3.079, 0.0, 0.544], [3.079, 3.079, 0.544], [0.0, 1.539, 1.633], [0.0, 4.618, 1.633], [3.079, 1.539, 1.633], [3.079, 4.618, 1.633], [1.539, 4.618, 2.721], [1.539, 1.539, 2.721], [4.618, 4.618, 2.721], [4.618, 1.539, 2.721], [1.539, 0.0, 3.81], [1.539, 3.079, 3.81], [4.618, 0.0, 3.81], [4.618, 3.079, 3.81], [3.079, 3.078, 4.903], [3.079, -0.001, 4.902], [6.157, 3.078, 4.903], [6.157, -0.001, 4.902], [0.0, 1.538, 5.993], [3.079, 4.617, 5.994], [3.079, 1.538, 5.994], [6.158, 4.617, 5.994], [4.618, 1.538, 7.089], [4.618, 4.616, 7.089], [1.54, 4.616, 7.09], [1.54, 1.538, 7.089], [4.619, 3.076, 8.177], [1.54, 6.155, 8.177], [4.619, -0.002, 8.177], [1.54, 3.076, 8.177], [3.08, 3.076, 9.262], [3.08, 6.154, 9.261], [6.158, 3.076, 9.262], [0.001, -0.003, 9.261], [0.002, 1.536, 11.089], [0.002, 4.615, 11.089], [3.081, 1.536, 11.089], [3.081, 4.615, 11.089], [1.542, 3.074, 13.038], [4.62, 6.153, 13.038], [4.62, 3.074, 13.038], [1.542, 6.153, 13.038], [0.003, 1.533, 14.959], [0.003, 4.612, 14.959], [3.082, 1.533, 14.959], [3.082, 4.612, 14.959], [4.622, 6.15, 16.858], [4.622, 3.072, 16.858], [1.543, 6.15, 16.858], [1.543, 3.072, 16.858], [3.083, 4.61, 18.758], [3.083, 1.531, 18.758], [0.005, 4.61, 18.758], [0.005, 1.531, 18.758]]}}, {"contact_face": "(100)", "contact_strains_percent": [-0.5, -0.5], "area_angstrom2": 75.8, "formula": "C72Au60Si80", "electron_barrier_eV": 0.24, "hole_barrier_eV": 1.98, "interface_energy_J_per_m2": 0.85, "k_mesh": [4, 4, 1], "largest_force_eV_per_angstrom": 0.101, "relaxation_settled": true, "thickest_mixed_layer_angstrom": 0.0, "contact_atoms": 60, "contact_atoms_over_3.6_angstrom_from_the_semiconductors": 44, "structure_from_the_learned_potential": {"lattice_angstrom": [[6.157, 6.157, 0.0], [-6.157, 6.157, 0.0], [2.62, -2.579, 36.326]], "species": ["Au", "Au", "Au", "Au", "Au", "Au", "Au", "Au", "Au", "Au", "Au", "Au", "Au", "Au", "Au", "Au", "Au", "Si", "Si", "Si", "Si", "Si", "Si", "Si", "Si", "C", "C", "C", "C", "C", "C", "C", "C", "Si", "Si", "Si", "Si", "Si", "Si", "Si", "Si", "C", "C", "C", "C", "C", "C", "C", "C", "Si", "Si", "Si", "Si", "Si", "Si", "Si", "Si", "C", "C", "C", "C", "C", "C", "C", "C", "Si", "Si", "Si", "Si", "Si", "Si", "Si", "Si", "C", "C", "C", "C", "C", "C", "C", "C", "Si", "Si", "Si", "Si", "Si", "Si", "Si", "Si", "C", "C", "C", "C", "C", "C", "C", "C", "Si", "Si", "Si", "Si", "Si", "Si", "Si", "Si", "C", "C", "C", "C", "C", "C", "C", "C", "Si", "Si", "Si", "Si", "Si", "Si", "Si", "Si", "C", "C", "C", "C", "C", "C", "C", "C", "Si", "Si", "Si", "Si", "Si", "Si", "Si", "Si", "C", "C", "C", "C", "C", "C", "C", "C", "Si", "Si", "Si", "Si", "Si", "Si", "Si", "Si", "C", "C", "C", "C", "C", "C", "C", "C", "Si", "Si", "Si", "Si", "Si", "Si", "Si", "Si", "Au", "Au", "Au", "Au", "Au", "Au", "Au", "Au", "Au", "Au", "Au", "Au", "Au", "Au", "Au", "Au", "Au", "Au", "Au", "Au", "Au", "Au", "Au", "Au", "Au", "Au", "Au", "Au", "Au", "Au", "Au", "Au", "Au", "Au", "Au", "Au", "Au", "Au", "Au", "Au", "Au", "Au", "Au"], "cartesian_positions_angstrom": [[3.595, 5.155, -14.694], [-2.573, 7.172, -14.704], [-0.595, 1.021, -14.684], [-0.608, 5.155, -14.679], [-2.6, 3.084, -14.579], [-0.57, 9.238, -14.566], [1.503, 7.18, -14.517], [-4.653, 5.145, -14.517], [1.509, 3.085, -14.284], [-3.047, 4.64, -12.244], [3.108, 7.686, -12.241], [-0.029, 10.786, -12.231], [-0.031, 7.694, -12.232], [0.042, 4.587, -12.153], [0.041, 1.578, -12.153], [-3.111, 7.743, -12.152], [3.045, 4.582, -12.151], [-4.614, 4.641, -10.395], [1.54, 7.685, -10.394], [-1.547, 4.628, -10.359], [4.611, 7.699, -10.359], [-1.536, 10.782, -10.352], [-1.535, 7.702, -10.352], [1.54, 1.559, -10.305], [1.539, 4.61, -10.304], [1.54, 9.241, -9.308], [-1.544, 3.084, -9.273], [4.616, 6.163, -9.269], [-1.537, 9.241, -9.266], [-1.541, 6.162, -9.269], [-4.618, 6.155, -9.265], [1.538, 6.17, -9.265], [1.537, 3.083, -9.224], [3.072, 9.24, -8.183], [0.007, 9.24, -8.183], [-0.002, 6.164, -8.169], [-0.002, 12.316, -8.169], [3.079, 6.165, -8.168], [-3.078, 6.158, -8.168], [-0.011, 3.084, -8.158], [-3.071, 9.24, -8.156], [3.076, 7.704, -7.091], [0.002, 10.775, -7.091], [-3.081, 4.618, -7.091], [0.002, 7.704, -7.091], [-0.005, 1.54, -7.084], [-0.005, 4.626, -7.083], [3.081, 4.625, -7.083], [-3.076, 7.697, -7.084], [1.539, 10.776, -5.99], [1.539, 7.7, -5.99], [-1.543, 4.62, -5.987], [4.615, 7.698, -5.988], [1.539, 4.621, -5.987], [1.538, 1.54, -5.988], [-1.536, 10.777, -5.988], [-1.537, 7.699, -5.988], [-1.54, 3.08, -4.904], [-1.54, 6.16, -4.904], [-4.618, 6.158, -4.905], [1.539, 3.08, -4.905], [1.539, 6.16, -4.905], [1.539, 9.237, -4.904], [-1.539, 9.237, -4.904], [4.618, 6.158, -4.904], [0.0, 0.0, -3.81], [0.0, 3.079, -3.81], [-3.079, 3.079, -3.81], [-3.079, 6.157, -3.81], [3.079, 3.079, -3.81], [3.079, 6.157, -3.81], [0.0, 6.157, -3.81], [0.0, 9.236, -3.81], [0.0, 1.539, -2.721], [0.0, 4.618, -2.721], [-3.079, 4.618, -2.721], [-3.079, 7.696, -2.721], [3.079, 4.618, -2.721], [3.079, 7.696, -2.721], [0.0, 7.696, -2.721], [0.0, 10.775, -2.721], [1.539, 10.775, -1.633], [1.539, 1.539, -1.633], [4.618, 7.696, -1.633], [-1.539, 4.618, -1.633], [-1.539, 7.696, -1.633], [4.618, 4.618, -1.633], [1.539, 4.618, -1.633], [1.539, 7.696, -1.633], [-4.618, 6.157, -0.544], [1.539, 3.079, -0.544], [-1.539, 3.079, -0.544], [-1.539, 6.157, -0.544], [-1.539, 9.236, -0.544], [4.618, 6.157, -0.544], [1.539, 6.157, -0.544], [1.539, 9.236, -0.544], [-3.079, 3.079, 0.544], [-3.079, 6.157, 0.544], [0.0, 0.0, 0.544], [0.0, 3.079, 0.544], [0.0, 6.157, 0.544], [0.0, 9.236, 0.544], [3.079, 3.079, 0.544], [3.079, 6.157, 0.544], [-3.079, 4.618, 1.633], [-3.079, 7.696, 1.633], [0.0, 1.539, 1.633], [0.0, 4.618, 1.633], [0.0, 7.696, 1.633], [0.0, 10.775, 1.633], [3.079, 4.618, 1.633], [3.079, 7.696, 1.633], [4.618, 7.696, 2.721], [-1.539, 4.618, 2.721], [-4.618, 4.618, 2.721], [1.539, 1.539, 2.721], [1.539, 4.618, 2.721], [1.539, 7.696, 2.721], [-1.539, 7.696, 2.721], [4.618, 4.618, 2.721], [-1.539, 3.079, 3.81], [-1.539, 6.157, 3.81], [-4.618, 6.157, 3.81], [1.539, 3.079, 3.81], [1.539, 6.157, 3.81], [1.539, 9.236, 3.81], [-1.539, 9.236, 3.81], [4.618, 6.157, 3.81], [0.0, -0.004, 4.897], [0.0, 3.073, 4.893], [-3.08, 3.075, 4.897], [-3.081, 6.157, 4.896], [3.081, 3.075, 4.897], [3.081, 6.156, 4.896], [0.0, 6.158, 4.893], [0.0, 9.236, 4.896], [-0.0, 4.615, 5.98], [3.091, 4.615, 5.989], [-3.091, 4.616, 5.988], [0.0, 1.532, 5.994], [0.001, 7.699, 5.994], [0.001, 10.772, 5.998], [3.078, 7.694, 6.001], [-3.078, 7.694, 6.002], [-1.547, 4.614, 7.05], [1.547, 4.614, 7.05], [1.535, 7.696, 7.083], [4.624, 7.689, 7.083], [-1.533, 7.696, 7.083], [-4.623, 7.688, 7.083], [1.533, 10.771, 7.087], [-1.532, 10.771, 7.087], [1.541, 6.143, 8.15], [-1.539, 6.143, 8.15], [-1.539, 3.085, 8.15], [1.541, 3.085, 8.151], [4.627, 6.152, 8.194], [-1.53, 9.233, 8.194], [-4.625, 6.152, 8.196], [1.531, 9.234, 8.195], [0.002, 6.021, 9.225], [0.001, 3.204, 9.225], [3.064, 6.135, 9.244], [3.063, 3.089, 9.245], [-3.059, 6.132, 9.245], [-3.06, 3.091, 9.246], [0.001, 12.304, 9.315], [0.001, 9.235, 9.314], [0.003, 1.669, 11.031], [0.003, 7.553, 11.031], [2.952, 4.612, 11.077], [-2.939, 4.612, 11.08], [3.082, 7.689, 11.065], [-3.072, 7.69, 11.064], [0.002, 10.768, 11.2], [0.009, 4.613, 11.278], [1.794, 2.862, 13.149], [-1.784, 2.863, 13.147], [1.799, 6.359, 13.152], [-1.788, 6.364, 13.15], [0.009, 0.436, 13.398], [0.007, 8.777, 13.402], [-4.13, 4.608, 13.49], [4.142, 4.602, 13.49], [0.004, 6.64, 15.354], [2.013, 4.607, 15.401], [-2.085, 8.654, 15.395], [-2.004, 4.612, 15.398], [0.005, 2.578, 15.35], [-4.06, 6.719, 15.393], [2.089, 8.663, 15.399], [4.064, 6.726, 15.368], [0.007, 10.765, 15.536], [0.004, 4.611, 17.489], [2.054, 2.561, 17.502], [-2.038, 6.659, 17.504], [-2.038, 2.566, 17.483], [0.002, 0.516, 17.515], [-4.089, 4.614, 17.54], [2.052, 6.658, 17.487], [4.102, 4.607, 17.518], [0.002, 8.706, 17.542], [-0.02, 2.544, 19.58], [-4.068, 6.672, 19.617], [-2.044, 4.629, 19.632], [4.106, 6.668, 19.617], [-0.022, 10.79, 19.604], [2.099, 8.692, 19.595], [2.089, 4.626, 19.584], [-2.05, 8.69, 19.652], [-0.013, 6.658, 19.607]]}, "structure_relaxed_in_r2scan": {"lattice_angstrom": [[6.157, 6.157, 0.0], [-6.157, 6.157, 0.0], [2.654, -2.608, 36.197]], "species": ["Au", "Au", "Au", "Au", "Au", "Au", "Au", "Au", "Au", "Au", "Au", "Au", "Au", "Au", "Au", "Au", "Au", "Si", "Si", "Si", "Si", "Si", "Si", "Si", "Si", "C", "C", "C", "C", "C", "C", "C", "C", "Si", "Si", "Si", "Si", "Si", "Si", "Si", "Si", "C", "C", "C", "C", "C", "C", "C", "C", "Si", "Si", "Si", "Si", "Si", "Si", "Si", "Si", "C", "C", "C", "C", "C", "C", "C", "C", "Si", "Si", "Si", "Si", "Si", "Si", "Si", "Si", "C", "C", "C", "C", "C", "C", "C", "C", "Si", "Si", "Si", "Si", "Si", "Si", "Si", "Si", "C", "C", "C", "C", "C", "C", "C", "C", "Si", "Si", "Si", "Si", "Si", "Si", "Si", "Si", "C", "C", "C", "C", "C", "C", "C", "C", "Si", "Si", "Si", "Si", "Si", "Si", "Si", "Si", "C", "C", "C", "C", "C", "C", "C", "C", "Si", "Si", "Si", "Si", "Si", "Si", "Si", "Si", "C", "C", "C", "C", "C", "C", "C", "C", "Si", "Si", "Si", "Si", "Si", "Si", "Si", "Si", "C", "C", "C", "C", "C", "C", "C", "C", "Si", "Si", "Si", "Si", "Si", "Si", "Si", "Si", "Au", "Au", "Au", "Au", "Au", "Au", "Au", "Au", "Au", "Au", "Au", "Au", "Au", "Au", "Au", "Au", "Au", "Au", "Au", "Au", "Au", "Au", "Au", "Au", "Au", "Au", "Au", "Au", "Au", "Au", "Au", "Au", "Au", "Au", "Au", "Au", "Au", "Au", "Au", "Au", "Au", "Au", "Au"], "cartesian_positions_angstrom": [[3.571, 5.169, -14.66], [-2.581, 7.19, -14.666], [-0.643, 1.042, -14.637], [-0.63, 5.171, -14.635], [-2.599, 3.102, -14.533], [-0.619, 9.251, -14.504], [1.496, 7.188, -14.453], [-4.668, 5.174, -14.448], [1.5, 3.094, -14.193], [-3.049, 4.651, -12.216], [3.122, 7.661, -12.224], [-0.032, 10.79, -12.201], [-0.038, 7.679, -12.206], [0.044, 4.574, -12.134], [0.046, 1.578, -12.132], [-3.116, 7.756, -12.127], [3.046, 4.568, -12.131], [-4.616, 4.635, -10.398], [1.549, 7.678, -10.407], [-1.529, 4.621, -10.36], [4.626, 7.69, -10.359], [-1.547, 10.775, -10.35], [-1.546, 7.694, -10.351], [1.537, 1.553, -10.292], [1.542, 4.603, -10.297], [1.542, 9.234, -9.311], [-1.537, 3.078, -9.271], [4.619, 6.157, -9.263], [-1.539, 9.234, -9.262], [-1.538, 6.156, -9.265], [-4.615, 6.147, -9.26], [1.542, 6.167, -9.263], [1.542, 3.079, -9.213], [3.075, 9.235, -8.192], [0.008, 9.235, -8.19], [0.001, 6.161, -8.176], [-0.0, 12.309, -8.174], [3.081, 6.162, -8.173], [-3.075, 6.151, -8.174], [-0.009, 3.078, -8.161], [-3.068, 9.235, -8.157], [3.078, 7.702, -7.087], [0.003, 10.77, -7.086], [-3.079, 4.612, -7.086], [0.004, 7.7, -7.087], [-0.003, 1.535, -7.079], [-0.002, 4.622, -7.079], [3.082, 4.623, -7.077], [-3.075, 7.691, -7.078], [1.54, 10.773, -5.993], [1.54, 7.698, -5.993], [-1.541, 4.618, -5.99], [4.616, 7.697, -5.99], [1.54, 4.62, -5.989], [1.54, 1.537, -5.99], [-1.536, 10.775, -5.99], [-1.536, 7.696, -5.99], [-1.539, 3.079, -4.899], [-1.539, 6.157, -4.899], [-4.618, 6.155, -4.9], [1.539, 3.078, -4.9], [1.54, 6.159, -4.9], [1.54, 9.236, -4.9], [-1.538, 9.235, -4.9], [4.618, 6.157, -4.899], [0.0, 0.0, -3.81], [0.0, 3.079, -3.81], [-3.079, 3.079, -3.81], [-3.079, 6.157, -3.81], [3.079, 3.079, -3.81], [3.079, 6.157, -3.81], [0.0, 6.157, -3.81], [0.0, 9.236, -3.81], [0.0, 1.539, -2.721], [0.0, 4.618, -2.721], [-3.079, 4.618, -2.721], [-3.079, 7.696, -2.721], [3.079, 4.618, -2.721], [3.079, 7.696, -2.721], [0.0, 7.696, -2.721], [0.0, 10.775, -2.721], [1.539, 10.775, -1.633], [1.539, 1.539, -1.633], [4.618, 7.696, -1.633], [-1.539, 4.618, -1.633], [-1.539, 7.696, -1.633], [4.618, 4.618, -1.633], [1.539, 4.618, -1.633], [1.539, 7.696, -1.633], [-4.618, 6.157, -0.544], [1.539, 3.079, -0.544], [-1.539, 3.079, -0.544], [-1.539, 6.157, -0.544], [-1.539, 9.236, -0.544], [4.618, 6.157, -0.544], [1.539, 6.157, -0.544], [1.539, 9.236, -0.544], [-3.079, 3.079, 0.544], [-3.079, 6.157, 0.544], [0.0, 0.0, 0.544], [0.0, 3.079, 0.544], [0.0, 6.157, 0.544], [0.0, 9.236, 0.544], [3.079, 3.079, 0.544], [3.079, 6.157, 0.544], [-3.079, 4.618, 1.633], [-3.079, 7.696, 1.633], [0.0, 1.539, 1.633], [0.0, 4.618, 1.633], [0.0, 7.696, 1.633], [0.0, 10.775, 1.633], [3.079, 4.618, 1.633], [3.079, 7.696, 1.633], [4.618, 7.696, 2.721], [-1.539, 4.618, 2.721], [-4.618, 4.618, 2.721], [1.539, 1.539, 2.721], [1.539, 4.618, 2.721], [1.539, 7.696, 2.721], [-1.539, 7.696, 2.721], [4.618, 4.618, 2.721], [-1.539, 3.079, 3.81], [-1.539, 6.157, 3.81], [-4.618, 6.157, 3.81], [1.539, 3.079, 3.81], [1.539, 6.157, 3.81], [1.539, 9.236, 3.81], [-1.539, 9.236, 3.81], [4.618, 6.157, 3.81], [-0.0, -0.002, 4.902], [-0.0, 3.076, 4.899], [-3.081, 3.077, 4.902], [-3.081, 6.158, 4.902], [3.081, 3.077, 4.903], [3.081, 6.158, 4.903], [-0.0, 6.16, 4.899], [-0.0, 9.237, 4.902], [-0.0, 4.618, 5.982], [3.089, 4.618, 5.99], [-3.089, 4.618, 5.989], [-0.0, 1.535, 5.993], [-0.001, 7.7, 5.993], [-0.001, 10.775, 5.995], [3.078, 7.696, 6.0], [-3.079, 7.696, 6.0], [-1.546, 4.618, 7.064], [1.546, 4.618, 7.064], [1.533, 7.701, 7.091], [4.623, 7.692, 7.092], [-1.534, 7.7, 7.092], [-4.624, 7.692, 7.092], [1.531, 10.775, 7.095], [-1.533, 10.775, 7.096], [1.539, 6.145, 8.153], [-1.54, 6.146, 8.154], [-1.54, 3.09, 8.154], [1.54, 3.09, 8.154], [4.627, 6.154, 8.196], [-1.53, 9.238, 8.196], [-4.629, 6.154, 8.195], [1.528, 9.239, 8.194], [-0.001, 6.088, 9.233], [0.0, 3.144, 9.232], [3.064, 6.171, 9.253], [3.065, 3.068, 9.254], [-3.068, 6.168, 9.252], [-3.068, 3.067, 9.252], [-0.001, 12.319, 9.327], [-0.001, 9.231, 9.326], [0.002, 1.646, 11.05], [0.0, 7.588, 11.05], [2.929, 4.621, 11.054], [-2.924, 4.618, 11.051], [3.076, 7.699, 11.07], [-3.073, 7.698, 11.071], [-0.013, 10.771, 11.194], [0.001, 4.614, 11.201], [1.75, 2.885, 13.116], [-1.757, 2.875, 13.123], [1.793, 6.365, 13.133], [-1.78, 6.365, 13.135], [0.009, 0.393, 13.39], [0.014, 8.814, 13.4], [-4.085, 4.597, 13.486], [4.105, 4.594, 13.48], [0.012, 6.648, 15.327], [2.012, 4.605, 15.396], [-2.079, 8.648, 15.366], [-1.993, 4.613, 15.402], [0.012, 2.56, 15.323], [-4.067, 6.71, 15.371], [2.079, 8.666, 15.389], [4.068, 6.724, 15.344], [0.011, 10.765, 15.516], [0.004, 4.606, 17.45], [2.062, 2.554, 17.464], [-2.035, 6.662, 17.466], [-2.034, 2.555, 17.453], [-0.004, 0.52, 17.475], [-4.074, 4.609, 17.492], [2.068, 6.656, 17.457], [4.102, 4.604, 17.463], [0.001, 8.698, 17.5], [-0.018, 2.543, 19.52], [-4.065, 6.661, 19.543], [-2.041, 4.63, 19.6], [4.112, 6.66, 19.6], [-0.022, 10.782, 19.526], [2.113, 8.689, 19.533], [2.108, 4.619, 19.524], [-2.044, 8.68, 19.597], [0.001, 6.645, 19.536]]}}, {"contact_face": "(311)", "contact_strains_percent": [5.6, -4.5], "area_angstrom2": 56.9, "formula": "C54Au38Si60", "electron_barrier_eV": 0.19, "hole_barrier_eV": 2.04, "interface_energy_J_per_m2": 0.89, "k_mesh": [4, 4, 1], "largest_force_eV_per_angstrom": 0.087, "relaxation_settled": true, "thickest_mixed_layer_angstrom": 0.0, "contact_atoms": 38, "contact_atoms_over_3.6_angstrom_from_the_semiconductors": 26, "structure_from_the_learned_potential": {"lattice_angstrom": [[6.157, 0.0, 0.0], [0.0, 9.236, 0.0], [-1.532, -3.86, 34.227]], "species": ["Au", "Au", "Au", "Au", "Au", "Au", "Au", "Au", "Au", "Au", "Si", "Si", "Si", "Si", "Si", "Si", "C", "C", "C", "C", "C", "C", "Si", "Si", "Si", "Si", "Si", "Si", "C", "C", "C", "C", "C", "C", "Si", "Si", "Si", "Si", "Si", "Si", "C", "C", "C", "C", "C", "C", "Si", "Si", "Si", "Si", "Si", "Si", "C", "C", "C", "C", "C", "C", "Si", "Si", "Si", "Si", "Si", "Si", "C", "C", "C", "C", "C", "C", "Si", "Si", "Si", "Si", "Si", "Si", "C", "C", "C", "C", "C", "C", "Si", "Si", "Si", "Si", "Si", "Si", "C", "C", "C", "C", "C", "C", "Si", "Si", "Si", "Si", "Si", "Si", "C", "C", "C", "C", "C", "C", "Si", "Si", "Si", "Si", "Si", "Si", "C", "C", "C", "C", "C", "C", "Si", "Si", "Si", "Si", "Si", "Si", "Au", "Au", "Au", "Au", "Au", "Au", "Au", "Au", "Au", "Au", "Au", "Au", "Au", "Au", "Au", "Au", "Au", "Au", "Au", "Au", "Au", "Au", "Au", "Au", "Au", "Au", "Au", "Au"], "cartesian_positions_angstrom": [[4.621, 8.162, -14.355], [1.542, 8.162, -14.355], [1.543, 3.22, -14.042], [4.621, 3.22, -14.042], [3.082, 1.547, -12.237], [0.003, 1.547, -12.237], [3.081, 4.582, -12.172], [0.002, 4.582, -12.172], [3.079, 7.726, -12.141], [0.001, 7.726, -12.141], [4.617, 1.53, -10.377], [1.539, 1.529, -10.377], [4.618, 4.651, -10.349], [1.539, 4.651, -10.349], [1.538, 7.693, -10.324], [4.616, 7.693, -10.324], [4.616, 3.083, -9.293], [1.538, 3.082, -9.294], [4.617, 0.008, -9.264], [1.538, 0.008, -9.263], [1.538, 6.162, -9.244], [4.616, 6.162, -9.244], [3.077, 3.08, -8.185], [-0.001, 3.081, -8.185], [3.078, 0.008, -8.167], [-0.001, 0.008, -8.167], [-0.001, 6.161, -8.154], [3.078, 6.161, -8.154], [-0.002, 1.548, -7.092], [3.076, 1.548, -7.092], [3.078, 4.614, -7.09], [-0.001, 4.614, -7.089], [3.077, 7.704, -7.082], [-0.0, 7.703, -7.083], [1.538, 1.544, -5.99], [4.617, 1.544, -5.99], [4.617, 4.615, -5.988], [1.539, 4.615, -5.989], [1.539, 7.701, -5.984], [4.617, 7.701, -5.986], [1.539, 3.08, -4.903], [1.539, 6.157, -4.906], [1.539, 0.004, -4.904], [4.618, 3.079, -4.903], [4.618, 6.158, -4.906], [4.617, 0.004, -4.904], [3.079, 0.0, -3.81], [3.079, 3.079, -3.81], [3.079, 6.157, -3.81], [6.157, 0.0, -3.81], [6.157, 3.079, -3.81], [6.157, 6.157, -3.81], [3.079, 1.539, -2.721], [3.079, 4.618, -2.721], [3.079, 7.696, -2.721], [6.157, 1.539, -2.721], [6.157, 4.618, -2.721], [6.157, 7.696, -2.721], [4.618, 7.696, -1.633], [4.618, 1.539, -1.633], [4.618, 4.618, -1.633], [1.539, 7.696, -1.633], [1.539, 1.539, -1.633], [1.539, 4.618, -1.633], [4.618, 0.0, -0.544], [4.618, 3.079, -0.544], [4.618, 6.157, -0.544], [1.539, 0.0, -0.544], [1.539, 3.079, -0.544], [1.539, 6.157, -0.544], [0.0, 6.157, 0.544], [0.0, 0.0, 0.544], [0.0, 3.079, 0.544], [3.079, 6.157, 0.544], [3.079, 0.0, 0.544], [3.079, 3.079, 0.544], [0.0, 7.696, 1.633], [0.0, 1.539, 1.633], [0.0, 4.618, 1.633], [3.079, 7.696, 1.633], [3.079, 1.539, 1.633], [3.079, 4.618, 1.633], [1.539, 4.618, 2.721], [1.539, 7.696, 2.721], [1.539, 1.539, 2.721], [4.618, 4.618, 2.721], [4.618, 7.696, 2.721], [4.618, 1.539, 2.721], [1.539, 6.157, 3.81], [1.539, 0.0, 3.81], [1.539, 3.079, 3.81], [4.618, 6.157, 3.81], [4.618, 0.0, 3.81], [4.618, 3.079, 3.81], [3.079, 3.077, 4.899], [3.079, 6.154, 4.892], [3.079, -0.002, 4.892], [6.157, 3.077, 4.899], [6.157, 6.154, 4.892], [6.157, -0.002, 4.892], [3.078, 7.692, 5.985], [6.158, 7.692, 5.985], [6.158, 1.532, 5.996], [3.08, 1.532, 5.996], [6.158, 4.622, 5.999], [3.079, 4.622, 5.999], [1.54, 7.692, 7.065], [4.618, 7.691, 7.064], [1.54, 1.525, 7.08], [4.619, 1.525, 7.081], [4.619, 4.623, 7.084], [1.54, 4.622, 7.085], [4.62, 9.212, 8.175], [1.541, 9.212, 8.175], [1.541, 3.072, 8.161], [4.619, 3.073, 8.161], [1.54, 6.173, 8.184], [4.619, 6.174, 8.184], [6.16, 9.172, 9.26], [3.082, 9.172, 9.26], [3.08, 6.21, 9.272], [3.081, 3.067, 9.239], [6.159, 3.067, 9.239], [6.159, 6.211, 9.272], [0.005, 1.488, 11.034], [3.084, 1.488, 11.034], [0.005, 4.636, 11.034], [3.084, 4.636, 11.034], [3.083, 7.705, 11.226], [0.005, 7.706, 11.227], [1.544, 3.064, 12.891], [4.624, 3.064, 12.891], [3.079, 5.899, 13.437], [6.157, 5.899, 13.438], [0.007, 0.614, 13.629], [3.086, 0.617, 13.631], [1.544, 7.85, 14.848], [4.622, 7.85, 14.848], [3.085, 3.451, 15.15], [0.006, 3.451, 15.15], [3.083, 5.955, 16.343], [0.004, 5.955, 16.343], [4.624, 1.253, 16.172], [1.545, 1.253, 16.172], [4.626, 3.848, 17.524], [1.548, 3.848, 17.524], [0.007, 8.496, 17.395], [3.085, 8.496, 17.395], [0.01, 1.732, 18.775], [3.088, 1.732, 18.775], [1.549, 6.531, 18.922], [4.627, 6.531, 18.922]]}, "structure_relaxed_in_r2scan": {"lattice_angstrom": [[6.157, 0.0, 0.0], [0.0, 9.236, 0.0], [-1.533, -3.802, 34.204]], "species": ["Au", "Au", "Au", "Au", "Au", "Au", "Au", "Au", "Au", "Au", "Si", "Si", "Si", "Si", "Si", "Si", "C", "C", "C", "C", "C", "C", "Si", "Si", "Si", "Si", "Si", "Si", "C", "C", "C", "C", "C", "C", "Si", "Si", "Si", "Si", "Si", "Si", "C", "C", "C", "C", "C", "C", "Si", "Si", "Si", "Si", "Si", "Si", "C", "C", "C", "C", "C", "C", "Si", "Si", "Si", "Si", "Si", "Si", "C", "C", "C", "C", "C", "C", "Si", "Si", "Si", "Si", "Si", "Si", "C", "C", "C", "C", "C", "C", "Si", "Si", "Si", "Si", "Si", "Si", "C", "C", "C", "C", "C", "C", "Si", "Si", "Si", "Si", "Si", "Si", "C", "C", "C", "C", "C", "C", "Si", "Si", "Si", "Si", "Si", "Si", "C", "C", "C", "C", "C", "C", "Si", "Si", "Si", "Si", "Si", "Si", "Au", "Au", "Au", "Au", "Au", "Au", "Au", "Au", "Au", "Au", "Au", "Au", "Au", "Au", "Au", "Au", "Au", "Au", "Au", "Au", "Au", "Au", "Au", "Au", "Au", "Au", "Au", "Au"], "cartesian_positions_angstrom": [[4.618, 8.134, -14.358], [1.54, 8.134, -14.357], [1.54, 3.214, -14.027], [4.618, 3.214, -14.027], [3.078, 1.575, -12.22], [-0.0, 1.575, -12.22], [3.079, 4.594, -12.168], [0.0, 4.594, -12.168], [3.079, 7.724, -12.129], [-0.0, 7.724, -12.129], [4.618, 1.52, -10.368], [1.539, 1.52, -10.368], [4.618, 4.657, -10.347], [1.54, 4.657, -10.347], [1.539, 7.684, -10.311], [4.618, 7.685, -10.311], [4.618, 3.081, -9.3], [1.539, 3.081, -9.3], [4.618, 0.003, -9.264], [1.539, 0.002, -9.265], [1.539, 6.161, -9.234], [4.618, 6.161, -9.235], [3.078, 3.079, -8.199], [0.0, 3.079, -8.199], [3.078, 0.004, -8.176], [0.0, 0.004, -8.176], [-0.0, 6.159, -8.158], [3.079, 6.159, -8.158], [-0.001, 1.546, -7.09], [3.078, 1.546, -7.09], [3.078, 4.611, -7.084], [0.001, 4.611, -7.084], [3.079, 7.703, -7.075], [-0.0, 7.703, -7.075], [1.539, 1.544, -5.995], [4.617, 1.544, -5.995], [4.618, 4.613, -5.992], [1.54, 4.613, -5.992], [1.539, 7.701, -5.987], [4.618, 7.7, -5.987], [1.539, 3.078, -4.899], [1.539, 6.157, -4.902], [1.539, 0.004, -4.9], [4.618, 3.078, -4.899], [4.618, 6.156, -4.902], [4.618, 0.004, -4.901], [3.079, 0.0, -3.81], [3.079, 3.079, -3.81], [3.079, 6.157, -3.81], [6.157, 0.0, -3.81], [6.157, 3.079, -3.81], [6.157, 6.157, -3.81], [3.079, 1.539, -2.721], [3.079, 4.618, -2.721], [3.079, 7.696, -2.721], [6.157, 1.539, -2.721], [6.157, 4.618, -2.721], [6.157, 7.696, -2.721], [4.618, 7.696, -1.633], [4.618, 1.539, -1.633], [4.618, 4.618, -1.633], [1.539, 7.696, -1.633], [1.539, 1.539, -1.633], [1.539, 4.618, -1.633], [4.618, 0.0, -0.544], [4.618, 3.079, -0.544], [4.618, 6.157, -0.544], [1.539, 0.0, -0.544], [1.539, 3.079, -0.544], [1.539, 6.157, -0.544], [0.0, 6.157, 0.544], [0.0, 0.0, 0.544], [0.0, 3.079, 0.544], [3.079, 6.157, 0.544], [3.079, 0.0, 0.544], [3.079, 3.079, 0.544], [0.0, 7.696, 1.633], [0.0, 1.539, 1.633], [0.0, 4.618, 1.633], [3.079, 7.696, 1.633], [3.079, 1.539, 1.633], [3.079, 4.618, 1.633], [1.539, 4.618, 2.721], [1.539, 7.696, 2.721], [1.539, 1.539, 2.721], [4.618, 4.618, 2.721], [4.618, 7.696, 2.721], [4.618, 1.539, 2.721], [1.539, 6.157, 3.81], [1.539, 0.0, 3.81], [1.539, 3.079, 3.81], [4.618, 6.157, 3.81], [4.618, 0.0, 3.81], [4.618, 3.079, 3.81], [3.079, 3.08, 4.908], [3.079, 6.159, 4.901], [3.079, -0.002, 4.902], [6.157, 3.08, 4.908], [6.157, 6.159, 4.901], [6.157, -0.002, 4.902], [3.079, 7.695, 5.993], [6.158, 7.695, 5.993], [6.157, 1.532, 5.992], [3.079, 1.532, 5.992], [6.157, 4.628, 5.994], [3.079, 4.628, 5.994], [1.54, 7.695, 7.088], [4.618, 7.695, 7.088], [1.539, 1.531, 7.087], [4.618, 1.531, 7.087], [4.618, 4.631, 7.09], [1.539, 4.631, 7.09], [4.618, 9.222, 8.185], [1.54, 9.222, 8.185], [1.54, 3.08, 8.148], [4.618, 3.08, 8.148], [1.54, 6.173, 8.196], [4.619, 6.173, 8.196], [6.158, 9.205, 9.278], [3.079, 9.205, 9.278], [3.08, 6.177, 9.295], [3.079, 3.091, 9.224], [6.157, 3.091, 9.224], [6.158, 6.176, 9.295], [0.002, 1.537, 11.023], [3.08, 1.537, 11.023], [0.002, 4.609, 11.057], [3.081, 4.609, 11.057], [3.08, 7.709, 11.19], [0.001, 7.709, 11.19], [1.543, 2.997, 12.917], [4.621, 2.997, 12.917], [3.083, 5.952, 13.401], [6.162, 5.952, 13.401], [0.005, 0.436, 13.504], [3.084, 0.436, 13.504], [1.545, 7.81, 14.908], [4.623, 7.81, 14.908], [3.083, 3.481, 15.14], [0.005, 3.481, 15.14], [3.084, 5.945, 16.392], [0.006, 5.945, 16.392], [4.623, 1.248, 16.07], [1.545, 1.248, 16.07], [4.624, 3.821, 17.499], [1.545, 3.821, 17.499], [0.006, 8.531, 17.368], [3.084, 8.531, 17.368], [0.006, 1.755, 18.769], [3.085, 1.755, 18.769], [1.546, 6.582, 18.949], [4.624, 6.582, 18.949]]}}], "notes_on_the_results": {"notes": ["the search could add or remove atoms at the chemical potentials given, as if from a reservoir, and the interface energy includes what that gained; had the two crystals been their only source, with pure elements left over, the same cells would give 1.05 J/m², or less if those elements reacted in turn"]}, "run_times": ["structure search with the learned potential PET-MAD, 5 runs (104 to 212 atoms): 453 to 1,030 s each on 16 vCPUs (AMD EPYC, Intel Xeon).", "r²SCAN relaxation in our DFT code, 3 runs (104 to 212 atoms): 45 to 230 s each on 16 vCPUs (AMD EPYC).", "r²SCAN single point in our DFT code (104 atoms): 113 s on 16 vCPUs (AMD EPYC).", "r²SCAN single point in our DFT code, 2 runs (152 to 212 atoms): 126 to 417 s each on 16 vCPUs (AMD EPYC)."]}